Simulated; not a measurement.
{"formula": "ZnTi(BO3)2", "space_group": "P2_1/c", "property": "point defect", "of": {"defect": "B vacancy"}, "method": {"name": "r²SCAN supercell at one k-point, searched from several starting structures in PBEsol, corrected for its size, and set against HSE06's band edges", "program": "VASP 6.6.1, with our DFT code for the band edges and the permittivity, our DFT code for the search for higher spins, and pydefect 0.10.1 for the correction"}, "notes": ["Charges from +3 to −3 were calculated, in a supercell of 120 atoms whose images lie 10.5 Å apart. There, at one mean-value k-point, away from Γ, VASP relaxed 46 defect structures with PBEsol, and then, with r²SCAN, the best at each charge that the defect held. A relaxation stops, often at its first step in the second functional, once it is predicted to gain under 4 meV more in the first or 8 meV in the second, and that gain is counted. One that runs out of steps may have up to 50 meV left. The size correction (after Kumagai and Oba) uses a static permittivity of 17 to 26 by axis.", "At a charge of −1 or above, the vacancy's holes can bond the anions around it in many ways. So further starting structures brought those anions together, or moved one towards the empty site. The most promising new structures, if any, were also relaxed in r²SCAN, and count where it finds them clearly lower. A still lower one isn't ruled out.", "The remaining notes are on the crystal's structure and ground state.", "In a wide-gap oxide of Ti, V, Nb, Ta, Mo or W, the gap in r²SCAN is typically 0 to 15% below the measured edge of absorption, by our tests."], "caution": "Some of these results are doubtful; see the notes after them.", "structure": {"cell": {"a": 4.433, "b": 5.65, "c": 8.614, "beta": 119.54}, "sites": [["Zn", "2a", 0, 0, 0], ["Ti", "2d", 0.5, 0, 0.5], ["B", "4e", 0.2483, 0.1294, 0.7472], ["O", "4e", 0.0642, 0.6735, 0.904], ["O", "4e", 0.2742, 0.1959, 0.9081], ["O", "4e", 0.4766, 0.5385, 0.7628]], "relaxed_in": "r²SCAN", "starting_structure": "a calculated one from the Open Quantum Materials Database"}, "values": {"host_band_gap_eV": 4.38, "stable_charges": null, "transition_levels": [{"charges": "+3/+2", "above_valence_band_eV": null, "below_conduction_band_eV": null}, {"charges": "+2/+1", "above_valence_band_eV": 1.35, "below_conduction_band_eV": 3.03}, {"charges": "+1/0", "above_valence_band_eV": 1.56, "below_conduction_band_eV": 2.82}, {"charges": "0/-1", "above_valence_band_eV": 1.98, "below_conduction_band_eV": 2.4}, {"charges": "-1/-3", "above_valence_band_eV": 2.09, "below_conduction_band_eV": 2.29}], "formation_energy_with_fermi_level_at_valence_band_top_eV": {"+3": null, "+2": 0.65, "+1": 2.01, "0": 3.57, "-1": 5.55, "-2": 7.9, "-3": 9.74}, "formation_energy_with_fermi_level_in_mid_gap_eV": 3.16, "growth_for_these_energies": {"favours_the_defect": "most", "chemical_potentials_from_elements_at_0_K_eV": {"B": -4.76}, "in_equilibrium_with": ["the phases into which the crystal would decompose, in its place", "O₂ gas at 1000 K and 1 bar", "solid Zn₄B₆O₁₃ from the Materials Project", "solid ZnB₄O₇ from the Materials Project"]}, "opposite_growth": {"chemical_potentials_from_elements_at_0_K_eV": {"B": -0.94}, "in_equilibrium_with": ["the phases into which the crystal would decompose, in its place", "elemental Zn", "solid Zn₄B₆O₁₃ from the Materials Project", "solid ZnB₄O₇ from the Materials Project"], "adds_to_formation_energy_eV": 3.82}, "unpaired_electrons": {"+3": null, "+2": 1, "+1": 0, "0": 1, "-1": 0, "-3": 0}, "capture_of_a_carrier": {"charge_before": -2, "captures": "hole", "zero_phonon_line_eV": 2.35, "relaxation_energy_eV": null, "mean_phonon_energy_meV": null, "huang_rhys_factor": null, "classical_barrier_to_nonradiative_capture_eV": null, "emission_peak_if_radiative_eV": null, "emission_width_at_300_K_eV": null}}, "ground_state": {"method": "r²SCAN", "program": "our DFT code", "energy_above_hull_meV_per_atom": 72, "magnetic_order": "none"}, "notes_on_the_results": {"notes": ["Aligned by the mean electrostatic potential, HSE06's valence-band top lies 0.83 eV below r²SCAN's, and its conduction-band bottom 0.56 eV above r²SCAN's, whose gap is 2.99 eV with the supercell's settings. Unless it is said below, a deep level stays put while those edges move, so its depth changes by that edge's shift.", "The level (−1/−3) takes more than one electron at once (negative U), and there the charge −2 lies 0.25 eV higher.", "At a charge of −3, its 3 nearest O (at first 1.38 Å away) move by 0.2 to 0.5 Å outwards. At a charge of −1, its 3 nearest O (at first 1.38 Å away) move by up to 0.6 Å outwards and 0.2 Å inwards, and two O have formed a bond of 1.45 Å. At a charge of 0, with one unpaired electron and 92% of the atoms' spin on two O, its 3 nearest O (at first 1.38 Å away) move by up to 0.6 Å outwards and 0.3 Å inwards, and two O have formed a bond of 1.33 Å. At a charge of +1, one O atom nearby moves 1.4 Å, into the empty site, and then has 2 O at 1.44 Å. At a charge of +2, with one unpaired electron and 90% of the atoms' spin on three O, one O atom nearby moves 1.3 Å, into the empty site, and then has 2 O at 1.36 Å.", "These energies put the crystal 72 meV per atom above its competing phases of other formulas, so it is taken as level with them, which narrows the chemical potentials' range or fixes them.", "Where a closed shell's last filled and first empty orbitals lay close in energy and were at least partly localised, our DFT code relaxed it in r²SCAN both without spin and as a triplet. For the charge of +3, where they lay 0.12 eV apart, the triplet puts a hole into the valence band, and so isn't counted as a state of the defect; its total energy is 0.19 eV lower than the closed shell's. With the true, wider gap the defect might hold such a triplet, so the spin at +3 is unsure in r²SCAN. No state with opposed spins and no net moment was sought.", "At a charge of −2 the defect can capture a hole from the valence-band top, which frees 2.35 eV. The energy that the atoms then give to phonons is uncertain, since before they move the captured carrier may lie partly in a band, so it isn't given, and nor is what follows from it. Any error in HSE06's gap passes into these energies. This capture is at the level (−1/−2), 2.35 eV above the valence-band top and 2.04 eV below the conduction-band bottom. That isn't among the levels above, since the state at a charge of −2 seems to miss being stable by 0.25 eV (which isn't settled) where it comes nearest. In that state, with one unpaired electron and 61% of the atoms' spin on one O, its 3 nearest O (at first 1.38 Å away) move by 0.2 to 0.5 Å outwards. The hole is taken from its band's edge, though by this method it first traps itself in this crystal, by 0.75 eV, which would lower the zero-phonon line by as much.", "This method gives each carrier all of its band edge's move from r²SCAN to HSE06, or none of it, though a carrier may really take a part. Carriers that several atoms near the defect share are given none, which may leave the calculated state too low at a charge of +3 and +2. So the energy at a charge of +3 turns on that, and isn't settled. That leaves the list of stable charges and the level (+3/+2) unsettled.", "These numbers aren't settled, and are only for information. The charges that came out stable are +3, +2, +1, 0, −1 and −3. With the Fermi level at the valence-band top, the formation energy came out at 0.38 eV at a charge of +3. Counted from the valence-band top, the runs put the level (+3/+2) at 0.27 eV.", "O₂ is taken as no richer than at 1000 K and 1 bar, and all else is at 0 K. With the Fermi level less than 1.14 eV below the conduction-band bottom its energy is below zero, so it would form until it had pushed the Fermi level back. No growth is in equilibrium with so unstable a crystal. Its own atoms' chemical potentials are on average 0.07 eV higher than those that are used, and one element's may be many times that, which would shift the formation energies, but not the levels.", "By this method, the last hole at a charge of +3 is bound hardly more deeply, if at all, than one that traps itself in the perfect crystal, which gains 0.75 eV with its self-interaction avoided. So it may belong or pass to the host, and that charge may not be stable. The charge +1 is stable by only 0.10 eV, which is within this method's error, so it may not be stable at all. Its structure at a charge of +3 isn't described here, and may differ by bonds that are broken or made. Only the nearest neighbours are listed, so longer bonds may be left out. In such a compound of Ti, HSE06's gap may be too wide as well as too narrow, and the levels' depths err with it. The edges' error also passes into the formation energies of charged states, and of those with a shallow or localised carrier."], "on_the_method": {"known_error": "This sort of defect wasn't checked systematically, but donors' levels deeper than 0.1 eV were 0.4 eV from measured ones on average, and anion vacancies' 0.6 eV; formation energies were 0.5 eV off for Schottky and Frenkel pairs, nearly all in halides, and a like calculation of neutral oxygen vacancies was 0.8 eV off."}}, "run_times": {"this_property": ["Our DFT code, r²SCAN single point (20 atoms, 48 k-points): 5 s on 4 vCPUs (AMD EPYC).", "Our DFT code, HSE06 single point with band energies (20 atoms, 36 k-points, bands at 5 k-points): 2.6 min on 16 vCPUs (Intel Xeon).", "Our DFT code, r²SCAN single point with band energies (20 atoms, 96 k-points, bands at 4 k-points): 15 s on 4 vCPUs (Intel Xeon).", "Our DFT code, r²SCAN DFPT Γ-point phonons, permittivity and Born charges with their ground state (20 atoms, 48 k-points, further k-points of its own for the field's response): 46 s on 16 vCPUs (Intel Xeon).", "pydefect, finite-size charge corrections, 52 runs: 2 to 4 s each on 4 vCPUs (AMD EPYC), summing to 2.0 min.", "Our DFT code, r²SCAN relaxation of a supercell's atoms, to compare its spins, 2 runs (119 atoms, 1 k-point): 4.1 min (3 steps) and 20 min (spin-polarised, 10 steps) on 4 vCPUs (Intel Xeon).", "Its runs, timed or not, include those on the perfect crystal, and any on an element, but not those behind its hull of competing phases."]}}